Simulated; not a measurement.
{"formula": "CeRuSi2", "space_group": "P2_1/m", "property": "electric field gradients and quadrupole couplings", "method": {"name": "r²SCAN", "program": "dft", "known_error": "In our tests on 74 crystals, none a known magnet or with a U, 83 quadrupole couplings lay typically 10% from the measured ones, but small ones can be far off, and in four salts with nearly degenerate d orbitals Fe's Mössbauer splittings were mostly 1.6 to 3 times too large."}, "notes": ["The gradients are for atoms at rest. Vzz is the tensor's principal value of largest size. A coupling is the size of eQVzz/h, for the isotope's tabulated quadrupole moment Q (Stone, IAEA, INDC(NDS)-0833, 2021). A site's number counts its element's sites in the structure's order.", "Spin–orbit coupling is left out, which can move the gradients at and beside Ce. In our tests it moved some heavy elements' by next to nothing, and Bi's in Bi₂Se₃ by over half.", "The gradients are those of the magnetic state, whose order, uneven filling of the orbitals or slight distortion can give a site a gradient or an asymmetry that the structure's symmetry forbids. Where it makes a site's atoms differ, the largest is given. An NQR line leaves out the hyperfine field of that order, which would split it.", "The remaining notes are on the crystal's structure and ground state.", "r²SCAN leaves the 4f electron of trivalent Ce at the Fermi level, which can make an insulator a metal. A partly filled 4f shell has several states in r²SCAN, and a calculation can end in one that is up to 0.1 eV per atom above the lowest.", "r²SCAN can give a metal moments that are too large, or that the real one lacks, and can choose the wrong order."], "caution": "Some of these results are doubtful; see the notes after them.", "values": {"sites": {"Ce": {"Vzz_1e21_V_per_m2": null}, "Ru": {"Vzz_1e21_V_per_m2": -4.01, "asymmetry": 0.23, "Vzz_axis": "at 65° to its shortest bond (to Si)", "isotope": "101Ru", "quadrupole_coupling_size_MHz": 44.6, "highest_NQR_line_MHz": 13.3}, "Si1": {"Vzz_1e21_V_per_m2": 3.13, "asymmetry": 0.5}, "Si2": {"Vzz_1e21_V_per_m2": -2.33, "asymmetry": 0.44}}}, "structure": {"cell": {"a": 4.459, "b": 4.106, "c": 8.271, "beta": 102.77}, "sites": [["Ce", "2e", 0.0929, 0.25, 0.2021], ["Ru", "2e", 0.385, 0.25, 0.6126], ["Si", "2e", 0.4632, 0.25, 0.9086], ["Si", "2e", 0.8327, 0.25, 0.506]], "relaxed_in": "r²SCAN", "starting_structure": "a calculated one from the Materials Project"}, "ground_state": {"method": "r²SCAN", "program": "dft", "energy_above_hull_meV_per_atom": 0, "magnetic_order": "antiferromagnetic"}, "notes_on_the_results": {"notes": ["In 10²¹ V/m², Vzz comes out as +3.59 (asymmetry 0.16) at Ce. That isn't given as a value, since the f shell may be partly filled, and this calculation can't be relied on for which of its orbitals are filled.", "By Löwdin's projections, Ru's d orbitals hold 7.52 electrons, and dxy + dx²−y² − (dxz + dyz)/2 − dz² is −0.02, with z along the axis of Vzz. These counts move charge from anions to cations, so they compare only between sites with like neighbours, and to about 0.03 electron. A positive imbalance makes Vzz more positive, but uneven p orbitals, which aren't counted, often outweigh it.", "At Si1 and Si2, a coarser mesh of k-points may change the gradient by up to a quarter, or by 0.04 × 10²¹ V/m² where it is small."]}, "run_times": {"this_property": ["r²SCAN single point with electric field gradients, 2 runs (16 atoms, spin-polarised): 1.8 min (300 k-points) and 3.1 min (630 k-points) on 16 vCPUs (AMD EPYC).", "r²SCAN single point (16 atoms, 300 k-points, spin-polarised): 90 s on 16 vCPUs (AMD EPYC).", "Together these used 1.7 vCPU-hours."]}}